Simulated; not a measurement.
{"formula": "Mg5Se4S", "space_group": "Immm", "property": "point defect", "of": {"defect": "Al on Mg's site", "site": ["Mg", "2a", 0, 0, 0]}, "method": {"name": "r²SCAN supercell at one k-point, searched from several starting structures in PBEsol, corrected for its size, and set against HSE06's band edges", "program": "VASP 6.6.1, with our DFT code for the band edges and the permittivity, and pydefect 0.10.1 for the correction"}, "notes": ["Aligned by the mean electrostatic potential, HSE06's valence-band top lies 0.33 eV below r²SCAN's, and its conduction-band bottom 0.10 eV below r²SCAN's, whose gap is 2.47 eV with the supercell's settings. Unless it is said below, a deep level stays put while those edges move, so its depth changes by that edge's shift.", "The remaining notes are on the crystal's structure and ground state.", "The gap in r²SCAN is typically 20 to 30% too narrow, by our tests."], "caution": "Some of these results are doubtful; see the notes after them.", "values": {"host_band_gap_eV": 2.69, "stable_charges": [1, 0], "further_charges_may_be_stable": true, "transition_levels": [{"charges": "+1/0", "above_valence_band_eV": null, "below_conduction_band_eV": null}], "formation_energy_with_fermi_level_at_valence_band_top_eV": {"+1": -1.21, "0": null, "-1": 4.14}, "formation_energy_with_fermi_level_in_mid_gap_eV": 0.13, "growth_for_these_energies": {"favours_the_defect": "most", "chemical_potentials_from_elements_at_0_K_eV": {"Al": 0.0, "Mg": -1.2}, "in_equilibrium_with": ["the phases into which the crystal would decompose, in its place", "elemental Al", "solid MgSe from the Materials Project", "solid MgAl₂Se₄ (structure by analogy)"]}, "unpaired_electrons": {"+1": 0, "0": 1}}, "structure": {"cell": {"a": 3.83, "b": 5.422, "c": 19.167}, "sites": [["Mg", "2a", 0, 0, 0], ["Mg", "4i", 0, 0, 0.2016], ["Mg", "4i", 0, 0, 0.4055], ["Se", "4j", 0.5, 0, 0.0991], ["Se", "4j", 0.5, 0, 0.302], ["S", "2d", 0.5, 0, 0.5]], "relaxed_in": "r²SCAN", "starting_structure": "a calculated one from the Alexandria database"}, "ground_state": {"method": "r²SCAN", "program": "our DFT code", "energy_above_hull_meV_per_atom": 17, "magnetic_order": "none"}, "notes_on_the_results": {"notes": ["Charges from +1 to −1 were calculated, in a supercell of 60 atoms whose images lie 11.5 Å apart. There, at one mean-value k-point, away from Γ, VASP relaxed 13 defect structures with PBEsol, and then, with r²SCAN, the best at each charge that the defect held. A relaxation stops, often at its first step in the second functional, once it is predicted to gain under 4 meV more in the first or 8 meV in the second, and that gain is counted. One that runs out of steps may have up to 50 meV left. The size correction (after Kumagai and Oba) uses a static permittivity of 16.7 to 18.6 by axis. Of three sites it is on the one that is lowest at a charge of +1, by 0.00 and 0.06 eV in PBEsol. Its other charges were started only there, and on another site its levels may differ.", "It isn't known whether the defect can turn negative.", "At a charge of +1, it has 2 S at 2.50 Å and 4 Se at 2.59 Å, where Mg had 4 Se at 2.70 Å and 2 S at 2.71 Å. At a charge of 0 the defect has the localised electron. 36% of its orbital is on one Al, with 28% in all on four Se nearby. The Al's 2 bonds to S, of 2.50 Å, lengthen by 0.20 Å, and its 4 bonds to Se, of 2.59 Å, lengthen by 0.09 Å.", "These energies put the crystal 17 meV per atom above its competing phases of other formulas, which is within the functional's error, so it is taken as level with them, which narrows the chemical potentials' range or fixes them.", "The following capture's numbers are only for information, and aren't settled, since the energy of one of its two charges isn't. At a charge of 0 the defect can capture a hole from the valence-band top, which frees 2.21 eV. The atoms then move, by 2.7 amu^½ Å in mass-weighted distance, and give 0.67 eV to phonons, so the emission peaks at 1.54 eV. Of that relaxation, 0.23 eV is the correction for the cell's size, mostly for the ions' polarisation beyond it. The motion and its forces are only those within the cell. By the forces that set off that motion, the phonons' mean energy is 26 meV, and so the Huang–Rhys factor is 26. That makes the band 0.31 eV wide at half its height in the cold, and 0.45 eV at 300 K. The two states' parabolas cross 0.89 eV up, which is the classical barrier to capture without light. Any error in HSE06's gap passes into these energies.", "At a charge of 0 the electron is loosely trapped. In our tests such ones came out up to 1.1 eV deeper than in HSE06, so that charge's energy and levels aren't settled.", "These numbers aren't settled, and are only for information. With the Fermi level at the valence-band top, the formation energy came out at 0.99 eV at a charge of 0. A localised carrier's energy is from an orbital of the distorted cell without it, and moves with its band edge from r²SCAN to HSE06. Counted from the valence-band top, the runs put the level (+1/0) at 2.21 eV.", "With the Fermi level less than 1.21 eV above the valence-band top its energy is below zero, so it would form until it had pushed the Fermi level back.", "Only the nearest neighbours are listed, so longer bonds may be left out. HSE06 often makes so wide a gap too narrow, by a few tenths of an eV or, in the widest, by over 2 eV, so levels may lie further from one edge or both than is given, and one just inside the true gap may be missed. The edges' error also passes into the formation energies of charged states, and of those with a shallow or localised carrier."], "on_the_method": {"known_error": "Twenty donors' levels were 0.15 eV from measured ones on average, but the seven deeper than 0.1 eV were 0.4 off and the worst 1.4; formation energies were 0.5 eV off for Schottky and Frenkel pairs, nearly all in halides, and a like calculation of neutral oxygen vacancies was 0.8 eV off."}}, "run_times": {"this_property": ["Our DFT code, r²SCAN single point (10 atoms, 48 k-points): 8 s on 4 vCPUs (AMD EPYC).", "Our DFT code, HSE06 single point with band energies (10 atoms, 64 k-points, bands at 1 k-point): 61 s on 16 vCPUs (AMD EPYC).", "Our DFT code, r²SCAN single point with band energies (10 atoms, 144 k-points, bands at 4 k-points): 11 s on 4 vCPUs (AMD EPYC).", "Our DFT code, r²SCAN DFPT Γ-point phonons, permittivity and Born charges with their ground state (10 atoms, 80 k-points, further k-points of its own for the field's response): 34 s on 16 vCPUs (AMD EPYC).", "pydefect, finite-size charge corrections, 20 runs: 2 to 3 s each on 4 vCPUs (AMD EPYC), summing to 50 s.", "Its runs, timed or not, include those on the perfect crystal, and any on an element, but not those behind its hull of competing phases."]}}